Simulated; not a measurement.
{"formula": "CaNi5Si2", "space_group": "Immm", "property": "surface energy and work function", "of": {"face": "(0 1 1)", "termination": "half a plane of Ca, with Ni at 0.86 Å beneath it as cut"}, "method": {"name": "r²SCAN on a slab", "program": "dft", "known_error": "In our r²SCAN tests, work functions were 0.2 eV too low on average and up to 0.7 (37 faces of 16 crystals), and five elements' mean surface energies within 21% of measurement; compounds' are untested."}, "notes": ["The slab has no spin, so any moment that Ni would take up at the face is left out.", "The surface stress is rough: in our test on one face of a metal, it went from 0.8 to 1.9 N/m with the mesh and the thickness.", "The cut leaves half of one plane on each side, and a face that ends in a whole plane can have very different values.", "The slab is bare and stoichiometric. A learned potential (PET-OMat) chose its cut and starting positions, from which r²SCAN relaxed it. A reconstruction may have been missed, and no other thickness was tried."], "structure": {"cell": {"a": 3.55, "b": 6.529, "c": 9.133}, "sites": [["Ca", "2a", 0, 0, 0], ["Ni", "2d", 0.5, 0, 0.5], ["Ni", "8l", 0, 0.1876, 0.3489], ["Si", "4j", 0.5, 0, 0.257]], "relaxed_in": "r²SCAN", "starting_structure": "a calculated one from the Alexandria database", "slab": {"atoms": 48, "thickness_A": 15.9, "surface_cell": {"a": 5.89, "b": 7.1, "gamma": 107.5}}}, "values": {"surface_energy_J_per_m2": 1.78, "work_function_eV": 2.84, "tensile_surface_stress_averaged_over_directions_N_per_m": 1.5, "outer_atoms_move_out_from_slab_middle_A": {"Ca": -0.2}}, "ground_state": {"method": "r²SCAN", "program": "dft", "energy_above_hull_meV_per_atom": 34, "magnetic_order": "none"}, "notes_on_the_results": {"notes": ["The cut breaks 25.1 Ca–Ni (3.04 to 3.26 Å), 10.0 Ca–Si (2.94 Å), 10.0 Ni–Ni (2.66 Å), 10.0 Ni–Si (2.26 Å) and 5.0 Ca–Ca (3.55 Å) bonds per nm², for the two new faces together.", "Another cut of this face gives 1.83 J/m², as the mean of its two sides."]}, "run_times": {"this_property": ["The learned potential PET-OMat, first guess at the structure, which DFT may not use (8 atoms): 9 s on 4 vCPUs (Intel Xeon).", "The learned potential PET-OMat, screening and relaxations of candidate slabs, 3 runs (at most 112 atoms): from 33 s (1 face) to 3.2 min (13 faces) on 16 vCPUs (AMD EPYC), summing to 4.5 min.", "r²SCAN relaxation in a fixed cell, 4 runs (cell with vacuum): from 31 s (48 atoms, 24 k-points, 5 steps) to 89 s (24 atoms, 121 k-points, 4 steps) on 16 vCPUs, summing to 3.7 min.", "r²SCAN single point, 8 runs: from 15 s (8 atoms, 2,349 k-points) to 2.4 min (48 atoms, 80 k-points, cell with vacuum) on 16 vCPUs, summing to 9.5 min.", "Together these used 4.7 vCPU-hours.", "These runs were for 4 cuts of its faces together."]}}